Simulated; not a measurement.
{"material": "amorphous As₁₃Se₅₆Te₃₁", "nominal_atomic_percent": {"As": 13.0, "Se": 56.0, "Te": 31.0}, "how_its_cells_were_made": "A learned potential (a NEP) cooled 6 melts of about 100 atoms (starting temperature 1200 K) at 0.7 K/ps, under 0.3 GPa, and another, PET-MAD, annealed them. VASP, in r²SCAN+rVV10 without spin, then relaxed each glass's atoms and volume at 0 K. The melts were cooled under a load, which was chosen to bring six trial glasses near their measured densities. So fast a quench leaves more disorder than a real glass has, and the composition may really crystallise or unmix.", "cell": "Number 1 of 6. One cell's values scatter about the glass's.", "atoms_in_the_cell": {"As": 12, "Se": 54, "Te": 30}, "structure": {"method": "A learned potential's quench, last relaxed in r²SCAN+rVV10 by our DFT code.", "cubic_cell_side_angstrom": 14.643, "positions_angstrom": {"As": [[8.39, 5.95, 14.22], [0.24, 3.63, 1.04], [8.72, 9.8, 4.57], [5.0, 0.07, 10.79], [11.18, 3.16, 11.87], [0.28, 13.85, 6.16], [0.22, 12.11, 9.73], [1.37, 5.94, 3.71], [9.95, 10.26, 13.67], [14.04, 8.69, 3.3], [14.02, 9.39, 11.25], [3.22, 13.86, 8.03]], "Se": [[1.23, 12.43, 4.39], [12.51, 2.83, 1.44], [11.71, 13.84, 5.05], [7.43, 5.95, 1.68], [3.35, 4.62, 0.68], [5.96, 0.51, 4.21], [4.99, 3.45, 5.69], [9.94, 0.18, 0.13], [3.49, 12.35, 4.84], [14.45, 7.15, 5.12], [1.58, 9.94, 12.03], [10.6, 12.02, 12.22], [0.59, 12.1, 0.73], [14.13, 14.36, 9.29], [2.68, 0.37, 10.11], [6.08, 1.77, 9.48], [6.42, 10.31, 14.52], [0.07, 8.6, 9.02], [2.57, 3.89, 8.33], [9.12, 1.32, 2.02], [14.38, 5.8, 1.78], [10.39, 12.47, 8.47], [12.01, 10.26, 0.38], [7.05, 0.46, 13.33], [11.09, 0.82, 11.38], [6.14, 0.74, 7.33], [2.09, 0.71, 6.49], [1.83, 11.84, 7.99], [5.24, 1.73, 12.53], [8.54, 13.32, 9.59], [11.78, 4.16, 9.71], [1.73, 12.32, 11.61], [6.43, 6.1, 10.61], [13.56, 0.65, 4.77], [12.95, 10.18, 4.86], [1.34, 3.92, 11.89], [4.39, 13.78, 3.13], [13.9, 7.32, 12.45], [14.17, 4.01, 13.37], [8.82, 3.51, 11.56], [1.69, 9.55, 3.06], [7.45, 7.86, 5.13], [8.9, 3.4, 6.07], [9.94, 4.95, 3.19], [8.08, 9.97, 10.44], [1.06, 3.71, 4.68], [6.07, 14.11, 0.61], [8.29, 11.66, 0.18], [6.09, 4.09, 3.57], [7.04, 11.27, 3.62], [0.89, 14.34, 1.33], [11.03, 7.12, 3.53], [8.11, 3.61, 13.8], [10.9, 8.91, 7.57]], "Te": [[10.57, 10.2, 9.89], [12.09, 2.35, 7.93], [3.7, 9.2, 5.59], [9.65, 8.82, 2.31], [6.89, 4.53, 7.07], [5.33, 9.94, 2.31], [13.56, 0.35, 11.72], [13.16, 12.17, 13.67], [2.43, 6.26, 11.85], [4.11, 12.97, 14.14], [7.92, 7.7, 11.97], [11.93, 3.55, 3.86], [2.53, 0.61, 14.14], [0.39, 4.17, 7.1], [4.78, 2.8, 1.85], [4.54, 6.95, 1.47], [3.99, 6.39, 5.58], [10.97, 6.46, 14.57], [11.86, 11.97, 3.32], [12.63, 7.28, 8.52], [6.55, 12.92, 8.07], [12.52, 0.08, 0.6], [7.57, 8.57, 7.57], [3.56, 6.27, 8.34], [11.36, 7.05, 11.86], [8.43, 14.5, 3.97], [2.43, 8.62, 0.79], [4.94, 5.35, 12.6], [9.53, 1.44, 7.62], [4.92, 9.52, 8.04]]}}, "density": {"method": "The volume that VASP's r²SCAN+rVV10 gave after the learned potential's quench.", "known_error": "It was about 4% under the measured density in 32 chalcogenide glasses and films.", "g_per_cm3": 4.76}, "thermal_conductivity": {"method": "Calculated by the harmonic theory of Allen and Feldman, in r²SCAN+rVV10 without spin, by our plane-wave PAW DFT code. That relaxed the cell's atoms again at its volume, to 0.003 eV/Å, and found its force constants by perturbation theory, at 300 eV and Γ. They were interpolated to 4×4×4 wavevectors, with the long-ranged forces of the Born charges. A mode's diffusivity sums its couplings to the others by the heat flux, and we gave that sum's delta function a Gaussian's standard deviation of 0.31 meV, which is four spacings of the lower half of the modes. The modes have Bose–Einstein statistics, and the structure is frozen at every temperature. Anharmonicity, the long free paths of sound waves, any electrons' heat and a film's interfaces are left out.", "known_error": "It usually reads low, and it failed its check on changes. For about 35 chalcogenide glasses and films at room temperature, it gave a median of about 0.75 of the measured value, and 0.6 to 1.15 for eight in ten. Most bulk selenides read about 0.7, as did Ge₂Sb₂Te₅, the best-measured film, while one laboratory's films and two Te-rich glasses mostly read high. It followed the changes among bulk Ge–Ga–Se glasses, but among like tellurides it did worse than assuming none. Other temperatures are unchecked, and many such glasses soften or crystallise below 600 K.", "cautions": ["Some of these results are doubtful; see the notes after them."], "at_300_k_w_per_m_k": 0.138, "along_x_y_and_z_at_300_k_w_per_m_k": [0.149, 0.134, 0.131], "by_temperature_w_per_m_k": {"100 K": 0.13, "150 K": 0.135, "200 K": 0.137, "250 K": 0.137, "300 K": 0.138, "400 K": 0.138, "500 K": 0.139, "600 K": 0.139}, "notes_on_the_results": {"cautions": ["In this cell, some interpolated modes away from Γ are imaginary, and are left out."]}}, "dielectric_response": {"method": "Perturbation theory in r²SCAN+rVV10 by our DFT code, on one shifted k-point, with the ions' part from the harmonic modes at Γ. One soft mode can dominate that part in a cell.", "known_error": "These weren't checked against measurements, and defect levels in a quenched cell's gap can inflate them. In 99 chalcogenide cells the electronic constant was a median 6% above that of a method in VASP, and the static one 9%. In this cell, the program warned that the k-points may be too few for this response.", "electronic_dielectric_constant": 11.3, "static_dielectric_constant": 22.6, "mean_born_charges_e": {"As": 1.74, "Se": -0.78, "Te": 0.72}}, "run_times": ["r²SCAN+rVV10 relaxation, perturbation theory with a field and Allen–Feldman sums in our DFT code (96 atoms): 1,233 s on 16 vCPUs (AMD EPYC)."]}